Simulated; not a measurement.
{"formula": "C8H8N2", "space_group": "P2_12_12_1", "property": "orbital make-up of the electronic states", "method": {"name": "r²SCAN+rVV10, with Löwdin's projections of the states", "program": "our DFT code", "known_error": "In our tests on 61 crystals, our DFT code and VASP agreed within 0.05 eV on a centre and 1 point on a share nine times in ten, but another choice of orbitals often changes a share by 10 to 60% of itself, and typically moves a centre by 0.1 eV, or by 0.3 for an early metal's d and 0.7 for a metal's p."}, "notes": ["Our DFT code projects the states on free atoms' orbitals, made orthogonal by Löwdin's method, and our own script averages over energy, so counts and shares are approximate.", "A shell's centre is the mean energy of the middle 80% of its filled states, over all its element's atoms, and its marks are the means around their 10% and 90% points. Its count includes its share of the bonds, so a formally empty shell has one too.", "Energies are from the valence-band top, and states are counted down to −12 eV. A shell may have gaps between its marks, so its centre is a mean and needn't be a level. Weight in a distant band can pull a mark far out, and the centre too.", "The shares of the highest filled and the lowest empty state are means over any states that are degenerate with them. Those within 0.3 eV can differ, since a flatter band nearby can outweigh that state.", "The rest of the states lies in shells that aren't named, such as most elements' outer s, or in no orbital, as between the atoms.", "The remaining notes are on the crystal's structure and ground state.", "In a crystal of molecules, the gap in r²SCAN+rVV10 was typically 35 to 45% narrower than by G₀W₀ in our tests."], "caution": "Some of these results are doubtful; see the notes after them.", "values": {"filled_shells": {"C 2p": {"electrons_per_atom": 2.8, "centre_eV": -4.78, "lower_mark_eV": -9.3, "upper_mark_eV": -1.0}, "H 1s": {"electrons_per_atom": 0.7, "centre_eV": -5.79, "lower_mark_eV": -10.0, "upper_mark_eV": -3.3}, "N 2p": {"electrons_per_atom": 3.4, "centre_eV": -5.06, "lower_mark_eV": -10.2, "upper_mark_eV": -1.1}}, "shares_within_0.3_eV_of_the_valence_band_top_percent": {"C 2p": 74, "N 2p": 23, "H 1s": 3, "the rest": 1}, "shares_within_0.3_eV_of_the_conduction_band_bottom_percent": {"C 2p": 67, "N 2p": 25, "H 1s": 3, "the rest": 5}, "shares_of_the_highest_filled_state_percent": {"C 2p": 75, "N 2p": 23, "H 1s": 2, "the rest": 1}, "shares_of_the_lowest_empty_state_percent": {"C 2p": 68, "N 2p": 23, "H 1s": 4, "the rest": 5}}, "structure": {"cell": {"a": 5.156, "b": 10.479, "c": 11.849}, "sites": [["C", "4a", -0.0037, 0.0328, 0.1587], ["C", "4a", 0.0135, 0.0632, 0.2723], ["C", "4a", 0.0546, 0.2213, 0.7149], ["C", "4a", 0.1112, 0.8009, 0.7209], ["C", "4a", 0.1325, 0.8357, 0.607], ["C", "4a", 0.1618, 0.5065, 0.1404], ["C", "4a", 0.1699, 0.0819, 0.0775], ["C", "4a", 0.2126, 0.1487, 0.3009], ["H", "4a", -0.0016, 0.7985, 0.5447], ["H", "4a", 0.093, 0.4122, 0.1143], ["H", "4a", 0.1567, 0.4684, 0.3684], ["H", "4a", 0.1464, 0.0531, -0.0098], ["H", "4a", 0.2183, 0.1645, 0.7417], ["H", "4a", 0.1831, 0.1935, 0.4787], ["H", "4a", 0.1435, 0.5066, 0.6745], ["H", "4a", 0.1739, 0.5658, 0.0649], ["N", "4a", 0.0133, 0.722, 0.8929], ["N", "4a", 0.2185, 0.8019, 0.9028]], "relaxed_in": "r²SCAN+rVV10", "starting_structure": "a measured one from the Crystallography Open Database"}, "ground_state": {"method": "r²SCAN+rVV10", "program": "our DFT code", "energy_above_hull_meV_per_atom": 180, "magnetic_order": "none"}, "notes_on_the_results": {"notes": ["What a shell has below the lowest energy that is counted, as in the 2s bands of N, O and F, is left out, so its count can be short. That limit may run through a band here, so the marks and centres of H 1s and N 2p may depend on it.", "The remaining notes are on the crystal's structure and ground state.", "Its volume ends 9% smaller than in the measured structure from which it began. The calculation leaves out thermal and zero-point expansion."]}, "run_times": {"this_property": ["Our DFT code, r²SCAN+rVV10 single point with density of states (72 atoms, 45 k-points, 330-point k-mesh for the density of states): 2.3 min on 16 vCPUs (AMD EPYC)."]}}